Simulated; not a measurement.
{"fragment": "SiH3", "formula": "SiH3", "covered_by": "(EtCp)*, 5 in the cell, or 3.4 a nm²", "abbreviations": {"EtCp": "ethylcyclopentadienyl, C7H9"}, "face": "CoSi₂(111)", "about": "Part of a network of reactions for the thermal atomic layer deposition of CoSi2 on itself. The slab was cut from the crystal at rev-vdW-DF2's lattice (a = 5.349 Å), and is 10.7 Å thick, with its lowest 50% of atoms held and Si outermost. In rev-vdW-DF2 it had the lowest surface energy of 18 endings of 9 low-index faces that aren't polar, each in its smallest cell, at chemical potentials midway between those of the film's equilibria with its two neighbouring solids. In rev-vdW-DF2's tests of this slab with Cl, CO and an adatom, a finer k-mesh than the energies' moved an energy of adsorption by up to 0.02 eV (1.6%), a wider cell (where the site was the same) by 0.01 eV (1.2%), and more held layers by 0.09 eV (7.5%), where the percentages are of those energies' mean size.", "method": "Plane-wave PAW DFT in our DFT code. rev-vdW-DF2 made the structures and vibrations, from starts that learned potentials proposed, and r²SCAN+rVV10, optB88-vdW and RPBE are single points on those structures. optB88-vdW is close kin to rev-vdW-DF2, so their agreement shows little. RPBE has no dispersion, so it binds large fragments too weakly, to the slab and to each other. A star marks what is adsorbed. Energies are electronic, with no zero-point energy unless they say so. PET-MAD ran with D3 dispersion. The slab is Co48Si96, with its lowest 72 atoms held, in a cell of 1.49 nm² by 32.5 Å, with a dipole correction. Its k-mesh is 2×2 shifted for structures and 3×3 shifted for energies, which are extrapolated from a Gaussian smearing of 0.2 eV. Each energy had a search for lower electronic states. rev-vdW-DF2's also tested for a magnet, and the other methods have spin only where it found one. In a bond or a structure the slab's atoms are marked (s) and the layer's (l), and z is from the slab's highest atom under the layer alone. Atoms count as bonded within 1.22 times the sum of their covalent radii plus 0.1 Å, and hollows of different stacking aren't told apart. Wavenumbers are with the slab held still, so by the reduced mass the stretch of a bond to one of its atoms is too low, by up to about half where that atom is much the lighter. The layer is held still too, so the stretch of a heavy atom's bond to one of its light atoms can be several times too low. The layer's copies are spectators, and whatever the equation names is added to them. Every structure has that same count, which stay whole on the slab but are arranged anew, and its energy is taken against the layer alone, as its own search arranged it, which needn't be the lowest way. What is added can squeeze the spectators into the rest of a small cell, which can cost more than on a wide face at this coverage. Only a metal atom that is added, bare or in a complex, may bond to spectators, and not if one of its ligands is their like. Any other bond to one counts as another species, and so as another step. Whether such a layer would form, or last at a process's temperature, isn't tested here.", "the_layer_alone_in_rev-vdW-DF2": {"copies_by_their_bonds": {"C to 1 Co and 1 Si (×2); C to 1 Si": 1, "C to 1 Co and 1 Si; C to 1 Si (×2)": 1, "C to 1 Co; C to 1 Co and 1 Si; C to 1 Si": 1, "C to 1 Co; C to 1 Si (×2)": 1, "C to 1 Si": 1}}, "known_errors": ["Against 9 binding energies of H, O and small molecules on Ru, Rh and Ir, derived from measurements, the mean absolute error was 0.33 eV (29% of the mean size) in rev-vdW-DF2, 0.49 (43%) in r²SCAN+rVV10, 0.33 (29%) in optB88-vdW and 0.29 (25%) in RPBE. In rev-vdW-DF2, all of them were too strong. RPBE's error is mostly that of NH₃ and two alkanes, which it binds too weakly or not at all. In rev-vdW-DF2, 7 differences between them of over 0.2 eV (0.61 on average) were 25% off, and 100% had the right sign. So rev-vdW-DF2 missed our pass mark (0.2 eV and 25%, with differences under 50% off and 85% right in sign). Trends between faces are barely tested. No measured case had a halogen, a precursor or a large ligand, or was on Mo or a compound.", "That check is of clean faces. Among spectators only two values were checked, water's binding among O on Ru and CO's barrier to burning among O on Rh (with 0.44 of a layer, against the measured 0.5), and the mean absolute error was 0.18 eV (20% of the mean size) in rev-vdW-DF2, 0.33 (37%) in r²SCAN+rVV10, 0.18 (21%) in optB88-vdW and 0.27 (30%) in RPBE. These are too few for a pass.", "A lower arrangement may exist. A fragment that is no step's reactant has seldom had such a start.", "Of 161 random states and tops on covered faces, a search twice as long from another seed found one lower by over 0.1 eV for 29 (18%), by 1.12 eV at most, and only a higher one for 25. It found one for 1 of the 2 that had none.", "In 14 random cases with no spin in the narrower cells, VASP's r²SCAN+rVV10 gave the saddles' heights over their two ends within 0.008 eV of this program's on average (1.0% of their mean size), and 0.04 eV at worst."], "search": "The learned potential PET-MAD relaxed 68 starts, and then 32 changes to the lowest. Some were set aside, as it bonded to a spectator (8 starts); a spectator rose out of contact with the slab (4 starts); two spectators came within bonding distance (3 starts); a spectator broke up (3 starts). Another learned potential relaxed the lowest again. DFT relaxed 4 of the proposed structures.", "reaction": "SiH4(g) → SiH3* + 0.5 H2(g)", "its_energy_eV": {"covered": {"rev-vdW-DF2": -0.64, "r²SCAN+rVV10": -0.44, "optB88-vdW": -0.91, "RPBE": -0.97, "range": "0.53 eV, 72% of their mean size (0.47 eV without RPBE)", "signs": "agree"}, "clean": {"rev-vdW-DF2": -0.88, "r²SCAN+rVV10": -1.02, "optB88-vdW": -0.81, "RPBE": -0.46}}, "rise_from_the_clean_face_eV": {"rev-vdW-DF2": 0.24, "r²SCAN+rVV10": 0.57, "optB88-vdW": -0.1, "RPBE": -0.51, "range": "1.08 eV, 304% of their mean size (0.67 eV without RPBE)", "signs": "differ"}, "in_rev-vdW-DF2": {"bonded": "Si to 1 Co and 1 Si", "bonded_on_the_clean_face": "Si to 1 Co and 3 Si", "bonds_to_the_slab_Å": {"Si1–Co(s)": [2.34], "Si1–Si(s)": [2.76]}, "own_bonds_Å": {"Si1–H2": 1.51, "Si1–H3": 1.51, "Si1–H4": 1.52}, "bader_charge_e": -0.05, "bader_charges_e": {"Si1": 1.89, "H2": -0.64, "H3": -0.65, "H4": -0.65}, "work_function_eV": {"the_layer_alone": 3.71, "with_it": 4.05}, "wavenumbers_cm-1": "90 166 221 262 512 551 877 898 920 2014 2056 2067", "to_the_nearest_spectators_Å": ["H2–H(l) 1.88", "H3–H(l) 2.41", "H4–H(l) 2.62"], "structure_Å": "Si1 0.00 0.00 1.65; H2 1.16 -0.48 2.49; H3 -0.38 1.29 2.33; H4 -1.08 -0.99 2.05; Co(s) 0.26 0.17 -0.67; Si(s) -1.99 0.19 -0.25; H(l) 2.77 -0.31 1.54; H(l) 0.19 3.62 2.58; H(l) -0.22 -3.24 3.07"}, "notes": ["Some of the clean face's values are from a cell of another width."], "notes_on_the_results": {"doubts": ["SiH3*, with the layer, moves an atom of the slab by about 0.79 Å, so it doesn't simply lie on the face as that was cut."]}, "run_times": ["a search for a fragment's layers with the learned potential PET-MAD (272 atoms): 11,290 s on 16 vCPUs (AMD EPYC).", "anneals by molecular dynamics, and relaxations with a learned potential, and not DFT (224 atoms): 123 s on one shared H100.", "relaxations with a learned potential, and not DFT, 2 runs (224 to 228 atoms): 2 s each on one shared H100.", "rev-vdW-DF2 relaxation of a slab in our DFT code, 9 runs (224 to 228 atoms): 324 to 845 s each on 16 vCPUs (AMD EPYC, Intel Xeon).", "rev-vdW-DF2 single point on a slab in our DFT code, with a search for lower electronic states, 2 runs (224 to 228 atoms): 541 to 656 s each on 32 vCPUs (AMD EPYC, Intel Xeon).", "a search for a fragment's poses with the learned potential PET-MAD (148 atoms): 217 s on 16 vCPUs (AMD EPYC).", "a search for a fragment's poses among spectators with the learned potential PET-MAD (228 atoms): 1,811 s on 16 vCPUs (Intel Xeon).", "r²SCAN+rVV10 single point on a slab in our DFT code, with a search for lower electronic states, 2 runs (224 to 228 atoms): 212 to 291 s each on 32 vCPUs (AMD EPYC, Intel Xeon).", "optB88-vdW single point on a slab in our DFT code, with a search for lower electronic states, 2 runs (224 to 228 atoms): 86 to 92 s each on 32 vCPUs (AMD EPYC).", "RPBE single point on a slab in our DFT code, with a search for lower electronic states, 2 runs (224 to 228 atoms): 72 to 88 s each on 32 vCPUs (AMD EPYC, Intel Xeon).", "rev-vdW-DF2 single point on a slab in our DFT code, with a search for lower electronic states (224 atoms): 81 s on 16 vCPUs (Intel Xeon).", "rev-vdW-DF2 force constants of an adsorbate by finite differences in our DFT code (228 atoms): 1,055 s on 16 vCPUs (AMD EPYC)."]}